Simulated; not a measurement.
{"formula": "Ti12AuGa3", "space_group": "Pmmm", "property": "magnetic ground state among collinear orders", "method": {"name": "r²SCAN", "program": "dft", "known_error": "On metals with no moment on V to Ni or in an f shell in our tests, it told rightly whether a magnet has a net moment or is an antiferromagnet in 4 of 7, gave moments to 7 of 18 that have no magnetic order, and made weak magnets' moments several times too large. Its competing phases and elements may have used any of our builds. Put on one zero, their energies agreed within 0.13 meV per atom in nine of ten, but about one magnetic run in fifty ended in another state."}, "notes": ["The moments are spins alone, and a site's is that within a sphere whose radius is about 0.4 of its atom's shortest bond.", "A label such as Ti1 counts that element's sites, in the structure's order.", "The values with spin–orbit coupling rest on a further run, with no atom moved and the spins started along c. All the others leave it out."], "caution": "Some of these results are doubtful; see the notes after them.", "structure": {"cell": {"a": 5.061, "b": 5.071, "c": 10.139}, "sites": [["Ti", "2i", 0.2515, 0, 0], ["Ti", "2j", 0.249, 0, 0.5], ["Ti", "2r", 0, 0.5, 0.1246], ["Ti", "2r", 0, 0.5, 0.3754], ["Ti", "4v", 0.5, 0.251, 0.2507], ["Au", "1f", 0.5, 0.5, 0], ["Ga", "1h", 0.5, 0.5, 0.5], ["Ga", "2q", 0, 0, 0.2494]], "relaxed_in": "r²SCAN", "starting_structure": "a calculated one from the Alexandria database"}, "values": {"magnetic_order": "antiferromagnetic", "kind_of_order_is_decided_in_this_method": false, "net_moment_μB_per_formula_unit": 0.0, "site_moments_μB": {"Ti1": [0.12, -0.12], "Ti2": [0.51, -0.51], "Ti3": [0.41, -0.41], "Ti4": [0.32, -0.32]}, "with_spin_orbit": {"sizes_of_spin_moments_μB": {"Ti": {"from": 0.0, "to": 0.52}}}, "without_it_on_the_same_k_points": {"sizes_of_spin_moments_μB": {"Ti": {"from": 0.0, "to": 0.52}}}, "list_of_orders": [{"order": "the ground state's order (spins opposed in none of the Ti4–Ti4 pairs at 2.51 Å, all of the Ti2–Ti2 pairs at 2.52 Å, none of the Ti3–Ti3 pairs at 2.53 Å, none of the Ti2–Ti2 pairs at 2.54 Å and all of the Ti3–Ti4 pairs at 2.55 Å)", "energy_meV_per_magnetic_atom": -2.9}, {"order": "spins opposed in all of the Ti4–Ti4 pairs at 2.51 Å, all of the Ti3–Ti3 pairs at 2.53 Å, half of the Ti5–Ti5 pairs at 2.54 Å and none of the Ti3–Ti4 pairs at 2.55 Å", "energy_meV_per_magnetic_atom": -2.2}, {"order": "spins opposed in all of the Ti2–Ti2 pairs at 2.52 Å, all of the Ti3–Ti3 pairs at 2.53 Å and none of the Ti2–Ti2 pairs at 2.54 Å (0.4 μB on only 1/3 of the Ti)", "energy_meV_per_magnetic_atom": -1.1}, {"order": "spins opposed in none of the Ti4–Ti4 pairs at 2.51 Å, none of the Ti3–Ti3 pairs at 2.53 Å and all of the Ti3–Ti4 pairs at 2.55 Å (0.4 μB on only 1/3 of the Ti)", "energy_meV_per_magnetic_atom": 0}]}, "ground_state": {"method": "r²SCAN", "program": "dft", "energy_above_hull_meV_per_atom": 0}, "notes_on_the_results": {"notes": ["By their coarse meshes of k-points, the list's energies can be several meV off.", "The magnetic order is undecided, since the lowest states are too close to rank with confidence. One of them has a net moment of 0.9 μB per formula unit, and the values are for another. Spins are parallel out to 2.52 Å, and opposed in all of the Ti2–Ti2 pairs at 2.54 Å and in all of the Ti3–Ti4 pairs at 2.54 Å. DFT often gives a metal weak moments that the real one lacks, so this one's may not be real.", "This is the lowest state found from 34 collinear starts. The list's distances and energies, per magnetic atom, are from rougher runs with fewer k-points, on the structure relaxed from parallel spins. With the two compared states relaxed and with the full k-points, this state lies 3.2 meV per magnetic atom below the state that parallel spins led to. Some spins of a parallel start turned over by themselves, so there is no relaxed parallel state to compare with. The list leaves out further states, from −1.1 up. The atoms that count as magnetic here are half of the Ti."]}}